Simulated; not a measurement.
{"formula": "MnInAlS4", "space_group": "I-4", "property": "effective masses", "method": {"name": "r²SCAN without spin–orbit coupling or phonons, as the bare bands' conductivity masses, averaged over each edge's carriers at 300 K", "program": "The DFT code and BoltzTraP2 26.3.1", "known_error": "We have no test on magnets, whose masses depend strongly on the functional."}, "notes": ["A carrier's mass is the harmonic mean over directions.", "The distance to the next band is the least at one k-point, among the states within 0.1 eV of the edge.", "The masses are averaged over magnetic domains.", "Spin–orbit coupling on its heavy atoms can change the masses markedly.", "The moments are held in their order, which a real crystal may have lost at 300 K. Another order, even of nearly the same energy, can halve or double a heavy mass.", "The remaining notes are on the crystal's structure and ground state.", "r²SCAN can choose the wrong magnetic order, or give one to a crystal that really has none."], "caution": "The crystal's structure or ground state is in some doubt; see the notes after the results.", "structure": {"cell": {"a": 5.441, "c": 10.973}, "sites": [["Mn", "2a", 0, 0, 0], ["In", "2c", 0, 0.5, 0.25], ["Al", "2b", 0, 0, 0.5], ["S", "8g", 0.223, 0.2518, 0.6218]], "relaxed_in": "r²SCAN", "starting_structure": "a calculated one, made by putting other elements into a structure from the Materials Project or the Crystallography Open Database and relaxing it with the learned potential PET-OMat"}, "values": {"electron_mass_mₑ": 1.0, "electron_masses_by_direction_mₑ": {"in the ab plane": 1.1, "along c": 0.96}, "electron_density_of_states_mass_mₑ": 0.97, "effective_density_of_conduction_states_at_300_K_per_cm3": 2.4e+19, "distance_to_the_next_conduction_band_of_its_spin_eV": 0.11, "hole_mass_mₑ": 2.3, "hole_masses_by_direction_mₑ": {"in the ab plane": 2.8, "along c": 1.7}, "hole_density_of_states_mass_mₑ": 2.5, "effective_density_of_valence_states_at_300_K_per_cm3": 1e+20, "distance_to_the_next_valence_band_of_its_spin_eV": 0.2}, "ground_state": {"method": "r²SCAN", "program": "dft", "energy_above_hull_meV_per_atom": 24, "magnetic_order": "antiferromagnetic"}, "notes_on_the_results": {"notes": ["The magnetic cell is twice as large as the crystal's primitive cell. That folds the bands, so the next band can be the same one, brought from another wavevector.", "The remaining notes are on the crystal's structure and ground state.", "Without a U, the gap in r²SCAN of a compound with moments on an open d shell can be several times too narrow."]}, "run_times": {"this_property": ["r²SCAN single point with band energies, 5 runs (14 atoms, 128 k-points, spin-polarised): from 32 s (bands at 98 k-points) to 76 s (bands at 302 k-points) on 16 vCPUs (AMD EPYC), summing to 4.8 min.", "BoltzTraP2, band interpolation and Boltzmann transport (14 atoms, 14 bands, 628 irreducible k-points): 13 s on 4 vCPUs (AMD EPYC).", "Together these used 78 vCPU-minutes."]}}